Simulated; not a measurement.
{"formula": "C5H3BrO2", "space_group": "P2_1/c", "property": "orbital make-up of the electronic states", "method": {"name": "r²SCAN+rVV10, with Löwdin's projections of the states", "program": "our DFT code", "known_error": "In our tests on 61 crystals, our DFT code and VASP agreed within 0.05 eV on a centre and 1 point on a share nine times in ten, but another choice of orbitals often changes a share by 10 to 60% of itself, and typically moves a centre by 0.1 eV, or by 0.3 for an early metal's d and 0.7 for a metal's p."}, "notes": ["Our DFT code projects the states on free atoms' orbitals, made orthogonal by Löwdin's method, and our own script averages over energy, so counts and shares are approximate.", "A shell's centre is the mean energy of the middle 80% of its filled states, over all its element's atoms, and its marks are the means around their 10% and 90% points. Its count includes its share of the bonds, so a formally empty shell has one too.", "Energies are from the valence-band top, and states are counted down to −12 eV. A shell may have gaps between its marks, so its centre is a mean and needn't be a level. Weight in a distant band can pull a mark far out, and the centre too.", "The shares of the highest filled and the lowest empty state are means over any states that are degenerate with them. Those within 0.3 eV can differ, since a flatter band nearby can outweigh that state.", "The rest of the states lies in shells that aren't named, such as most elements' outer s, or in no orbital, as between the atoms.", "These states are calculated without spin–orbit coupling, which would split Br 4p.", "The remaining notes are on the crystal's structure and ground state.", "In a crystal of molecules, the gap in r²SCAN+rVV10 was typically 35 to 45% narrower than by G₀W₀ in our tests."], "caution": "Some of these results are doubtful; see the notes after them.", "values": {"filled_shells": {"C 2p": {"electrons_per_atom": 2.6, "centre_eV": -5.59, "lower_mark_eV": -10.5, "upper_mark_eV": -1.3}, "H 1s": {"electrons_per_atom": 0.7, "centre_eV": -6.38, "lower_mark_eV": -10.5, "upper_mark_eV": -3.6}, "O 2p": {"electrons_per_atom": 4.4, "centre_eV": -4.35, "lower_mark_eV": -8.9, "upper_mark_eV": -1.1}, "Br 4p": {"electrons_per_atom": 5.0, "centre_eV": -2.39, "lower_mark_eV": -5.6, "upper_mark_eV": -0.9}}, "shares_within_0.3_eV_of_the_valence_band_top_percent": {"C 2p": 54, "O 2p": 25, "Br 4p": 20, "the rest": 1}, "shares_within_0.3_eV_of_the_conduction_band_bottom_percent": {"C 2p": 79, "O 2p": 15, "Br 4p": 1, "the rest": 4}, "shares_of_the_highest_filled_state_percent": {"C 2p": 51, "O 2p": 29, "Br 4p": 19, "the rest": 1}, "shares_of_the_lowest_empty_state_percent": {"C 2p": 80, "O 2p": 14, "Br 4p": 1, "the rest": 4}}, "structure": {"cell": {"a": 7.93, "b": 5.863, "c": 13.121, "beta": 121.91}, "sites": [["C", "4e", 0.1361, 0.2416, 0.4821], ["C", "4e", 0.1666, 0.0954, 0.4131], ["C", "4e", 0.2155, 0.1959, 0.6065], ["C", "4e", 0.2746, 0.6088, 0.9639], ["C", "4e", 0.3505, 0.6533, 0.0813], ["H", "4e", 0.0521, 0.1024, 0.9448], ["H", "4e", 0.1108, 0.1333, 0.3197], ["H", "4e", 0.4369, 0.6988, 0.6304], ["O", "4e", 0.2014, 0.1886, 0.1785], ["O", "4e", 0.324, -0.007, 0.6506], ["Br", "4e", 0.3087, 0.6885, 0.3648]], "relaxed_in": "r²SCAN+rVV10", "starting_structure": "a measured one from the Crystallography Open Database"}, "ground_state": {"method": "r²SCAN+rVV10", "program": "our DFT code", "energy_above_hull_meV_per_atom": 326, "magnetic_order": "none"}, "notes_on_the_results": {"notes": ["What a shell has below the lowest energy that is counted, as in the 2s bands of N, O and F, is left out, so its count can be short. That limit may run through a band here, so the marks and centres of C 2p and H 1s may depend on it.", "The remaining notes are on the crystal's structure and ground state.", "Its volume ends 6% smaller than in the measured structure from which it began. The calculation leaves out thermal and zero-point expansion.", "Another structure of this formula, a measured one (COD 4027137) in space group Pna2_1, made of separate C₅H₃O₂Br molecules whose atoms are bonded differently, lies 10 meV per atom below the crystal."]}, "run_times": {"this_property": ["Our DFT code, r²SCAN+rVV10 single point with density of states (44 atoms, 60 k-points, 350-point k-mesh for the density of states): 41 s on 16 vCPUs (AMD EPYC)."]}}